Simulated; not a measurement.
{"formula": "NiAl", "space_group": "Pm-3m", "property": "dilute substitutional solute", "of": {"solute": "Se"}, "method": {"name": "r²SCAN supercell, relaxed in a fixed cell and corrected for its strain", "program": "dft", "known_error": "In pure non-magnetic metals, plain r²SCAN missed 22 measured heats of solution by 0.13 eV on average and up to 0.5, 32 changes of volume by 0.6 Å³ and up to 3.8, with transition metals' the worst, and 18 bindings with a vacancy by 0.07 eV and up to 0.2, and all three heats at saturation were 0.3 to 0.7 eV too high; no compound was checked."}, "notes": ["One atom of Se took the place of one of Al or Ni in a supercell of 64 atoms that repeats every 9.9 Å, and the atoms were relaxed in the fixed cell. Each of two unlike sites was calculated.", "No site between the atoms was calculated. Each relaxation kept its starting symmetry, so a lower form with less would have been missed. Zero-point motion and the entropy of vibrations are left out."], "caution": "The crystal's structure or ground state is in some doubt; see the notes after the results.", "structure": {"cell": {"a": 2.863}, "sites": [["Ni", "1a", 0, 0, 0], ["Al", "1b", 0.5, 0.5, 0.5]], "relaxed_in": "r²SCAN", "starting_structure": "a measured one from the Crystallography Open Database"}, "values": {"replaces": "Al", "heat_of_solution_from_its_element_eV": 1.66, "chemical_potential_of_the_replaced_atom_for_that_heat_from_its_element_eV": -1.14, "heat_of_solution_at_saturation_eV": 2.58, "change_of_volume_Å3_per_solute_atom": 4.6, "strongest_binding_with_a_neighbouring_vacancy_that_is_not_rare_at_that_chemical_potential_eV": 0.36, "that_vacancy_is_of": "Ni"}, "ground_state": {"method": "r²SCAN", "program": "dft", "energy_above_hull_meV_per_atom": 0, "magnetic_order": "none"}, "notes_on_the_results": {"notes": ["Its heat of solution on Al is 1.66 eV, counted from trigonal Se (space group P3_121). That is for the growth of the host that favours the solute most, with a chemical potential, counted from the element at 0 K, of −1.14 eV for Al, in equilibrium with solid Ni₅Al₃ from the Materials Project. It would be 2.53 eV on Ni, in the growth that favours each. So those differences aren't site preferences. In a growth in which the host is poorest in Al, the Se prefers the site of Al to that of Ni by 1.49 eV. In a growth in which the host is poorest in Ni, the Se prefers the site of Al to that of Ni by 0.25 eV. At saturation the heat on Al is 2.58 eV, with chemical potentials, counted from the elements at 0 K, of −0.91 eV for Se and −1.14 eV for Al, in equilibrium with solid Ni₅Al₃ from the Materials Project and solid Al₂Se₃ from the Materials Project. The higher that is, the less dissolves.", "Relaxing moves the nearest atoms: 8 Ni by 0.02 Å outwards on average; 6 Al by 0.06 Å outwards on average. By the cell's stress and the host's bulk modulus, each atom of Se would swell the crystal by 4.6 Å³, or 39% of a mean atom's volume. For the fixed cell's strain, 0.01 eV has been taken off its energy there. No moment was put on the solute.", "Its binding energy with a vacancy of Ni at 2.48 Å is 0.36 eV, so they attract. There the Se, which is on Al, moves 0.13 Å towards the empty site. With other neighbours it is 0.54 eV for Al at 2.86 Å. Each is counted from the solute and the vacancy in cells of their own, with every cell corrected for its strain. A lone vacancy takes 0.83 eV on Ni and 1.60 eV on Al, in the growth for which the heat of solution is given. A kind that takes over 0.3 eV more than the cheapest is rare, and its binding doesn't count.", "The remaining notes are on the crystal's structure and ground state.", "Learned potentials relaxed some other structures of this formula and put them higher, and DFT didn't calculate them, so one may still be lower."]}, "run_times": {"this_property": ["Choice of a supercell: 3 s on 16 vCPUs (Intel Xeon).", "r²SCAN single point, 3 runs (2 atoms, 6,912 k-points): 9 to 10 s each on 4 vCPUs (Intel Xeon), summing to 28 s.", "r²SCAN single point, 12 runs: from 19 s (64 atoms, 3×3×3 k-mesh, spin-polarised) to 1.9 min (63 atoms, 6×6×6 k-mesh) on 16 vCPUs, summing to 10 min.", "r²SCAN relaxation in a fixed cell, 12 runs (3×3×3 k-mesh): from 13 s to 66 s (both of those: 63 atoms, 4 steps) on 16 vCPUs, summing to 5.7 min.", "Together these used 4.3 vCPU-hours.", "Its runs, timed or not, include those on the perfect crystal, but not any shared ones behind its elements' energies and its competing phases."]}}